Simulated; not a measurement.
{"series": "Sb_S in monolayer WS₂", "what_changes": "the biaxial strain", "about": "These values are gathered from the members' own records, and the series may have further members that aren't given here. A pair of members is compared in the methods that have both. The methods disagree on it if two put it in opposite orders, each by more than any stated margin, and it's otherwise too close to tell if one is within that margin. Signs are counted likewise. A percentage is null where the mean size is within the margin. Agreement between methods doesn't show that they're right.", "quantities": [{"quantity": "the neutral defect's formation energy, with every element from its own phase, in eV", "methods_and_checks": ["Plane-wave DFT, of single defects or pairs in free-standing monolayers, in cells of 72 to 252 sites at Γ, with no spin–orbit coupling. Each charge's lowest shape and spin was searched for, and charged cells are corrected to a lone defect. HSE06, r²SCAN+rVV10 and rev-vdW-DF2 are relaxed on their own lattices. The screened hybrid, whose exact exchange follows the sheet's screening, is a single point on HSE06's structure. X_Y is X on a site of Y, v a vacancy, ad an adatom and i an interstitial. The levels missed their lab check, by about 15% of the gap against 12 that were measured on substrates, and ordered those no better than chance. HSE06's type of doping was right in 24 of 26 cases. No formation energy was checked against a measurement."], "members": [{"member": "-2%", "HSE06": 2.93, "r²SCAN+rVV10": 2.94, "rev-vdW-DF2": 2.79}, {"member": "0%", "HSE06": 2.88, "r²SCAN+rVV10": 2.89, "rev-vdW-DF2": 2.75}, {"member": "+2%", "HSE06": 2.8, "r²SCAN+rVV10": 2.81, "rev-vdW-DF2": 2.67}, {"member": "+4%", "note": "A carrier spreads over the cell, so this value depends on the cell's size. In r²SCAN+rVV10 it moves by +0.07 eV from Γ to the zone's boundary.", "HSE06": 2.53, "r²SCAN+rVV10": 2.44, "rev-vdW-DF2": 2.36}], "agreement": {"margin": 0.1, "all methods": {"on_each_member's_sign": {"agree": 4, "disagree": 0}, "on_each_pair's_order": {"agree": 4, "disagree": 0, "too_close_to_tell": 2}}, "r²SCAN+rVV10 against HSE06": {"on_each_member's_sign": {"agree": 4, "disagree": 0}, "on_each_pair's_order": {"agree": 4, "disagree": 0, "too_close_to_tell": 2}, "mean_difference": -0.015, "mean_absolute_difference_as_percent_of_the_mean_size": 1.1, "mean_absolute_difference_in_changes_between_members_as_percent_of_their_mean_size": 23.4}, "rev-vdW-DF2 against HSE06": {"on_each_member's_sign": {"agree": 4, "disagree": 0}, "on_each_pair's_order": {"agree": 4, "disagree": 0, "too_close_to_tell": 2}, "mean_difference": -0.142, "mean_absolute_difference_as_percent_of_the_mean_size": 5.1, "mean_absolute_difference_in_changes_between_members_as_percent_of_their_mean_size": 10.2}}}, {"quantity": "the (+1/0) level, in eV above the middle of each method's own gap", "methods_and_checks": ["Plane-wave DFT, of single defects or pairs in free-standing monolayers, in cells of 72 to 252 sites at Γ, with no spin–orbit coupling. Each charge's lowest shape and spin was searched for, and charged cells are corrected to a lone defect. HSE06, r²SCAN+rVV10 and rev-vdW-DF2 are relaxed on their own lattices. The screened hybrid, whose exact exchange follows the sheet's screening, is a single point on HSE06's structure. X_Y is X on a site of Y, v a vacancy, ad an adatom and i an interstitial. The levels missed their lab check, by about 15% of the gap against 12 that were measured on substrates, and ordered those no better than chance. HSE06's type of doping was right in 24 of 26 cases. No formation energy was checked against a measurement."], "members": [{"member": "-2%", "note": "HSE06's gap is 2.55 eV.", "HSE06": -1.29, "screened hybrid": -1.25, "r²SCAN+rVV10": -1.21, "rev-vdW-DF2": -1.14}, {"member": "0%", "note": "HSE06's gap is 2.36 eV.", "HSE06": -1.28, "screened hybrid": -1.24, "r²SCAN+rVV10": -1.2, "rev-vdW-DF2": -1.17}, {"member": "+2%", "note": "No such level was found in or near the gap."}, {"member": "+4%", "note": "No such level was found in or near the gap."}], "agreement": {"margin": 0.1, "all methods": {"on_each_member's_sign": {"agree": 2, "disagree": 0}, "on_each_pair's_order": {"agree": 0, "disagree": 0, "too_close_to_tell": 1}}, "screened hybrid against HSE06": {"on_each_member's_sign": {"agree": 2, "disagree": 0}, "on_each_pair's_order": {"agree": 0, "disagree": 0, "too_close_to_tell": 1}, "mean_difference": 0.04, "mean_absolute_difference_as_percent_of_the_mean_size": 3.1, "mean_absolute_difference_in_changes_between_members_as_percent_of_their_mean_size": null}, "r²SCAN+rVV10 against HSE06": {"on_each_member's_sign": {"agree": 2, "disagree": 0}, "on_each_pair's_order": {"agree": 0, "disagree": 0, "too_close_to_tell": 1}, "mean_difference": 0.08, "mean_absolute_difference_as_percent_of_the_mean_size": 6.2, "mean_absolute_difference_in_changes_between_members_as_percent_of_their_mean_size": null}, "rev-vdW-DF2 against HSE06": {"on_each_member's_sign": {"agree": 2, "disagree": 0}, "on_each_pair's_order": {"agree": 0, "disagree": 0, "too_close_to_tell": 1}, "mean_difference": 0.13, "mean_absolute_difference_as_percent_of_the_mean_size": 10.1, "mean_absolute_difference_in_changes_between_members_as_percent_of_their_mean_size": null}}}, {"quantity": "the (0/-1) level, in eV above the middle of each method's own gap", "methods_and_checks": ["Plane-wave DFT, of single defects or pairs in free-standing monolayers, in cells of 72 to 252 sites at Γ, with no spin–orbit coupling. Each charge's lowest shape and spin was searched for, and charged cells are corrected to a lone defect. HSE06, r²SCAN+rVV10 and rev-vdW-DF2 are relaxed on their own lattices. The screened hybrid, whose exact exchange follows the sheet's screening, is a single point on HSE06's structure. X_Y is X on a site of Y, v a vacancy, ad an adatom and i an interstitial. The levels missed their lab check, by about 15% of the gap against 12 that were measured on substrates, and ordered those no better than chance. HSE06's type of doping was right in 24 of 26 cases. No formation energy was checked against a measurement."], "members": [{"member": "-2%", "note": "HSE06's gap is 2.55 eV.", "HSE06": -0.26, "screened hybrid": -0.22, "r²SCAN+rVV10": -0.21, "rev-vdW-DF2": -0.15}, {"member": "0%", "note": "HSE06's gap is 2.36 eV.", "HSE06": -0.29, "screened hybrid": -0.25, "r²SCAN+rVV10": -0.24, "rev-vdW-DF2": -0.23}, {"member": "+2%", "note": "HSE06's gap is 1.87 eV.", "HSE06": -0.32, "screened hybrid": -0.28, "r²SCAN+rVV10": -0.29, "rev-vdW-DF2": -0.24}, {"member": "+4%", "note": "HSE06's gap is 1.38 eV. A carrier spreads over the cell, so this is a shallow, band-like level whose depth is mostly set by the cell's size, above all in the screened hybrid. In r²SCAN+rVV10 it moves by -0.07 eV from Γ to the zone's boundary.", "HSE06": -0.21, "screened hybrid": -0.18, "r²SCAN+rVV10": -0.09, "rev-vdW-DF2": -0.09}], "agreement": {"margin": 0.1, "all methods": {"on_each_member's_sign": {"agree": 3, "disagree": 0, "too_close_to_tell": 1}, "on_each_pair's_order": {"agree": 0, "disagree": 0, "too_close_to_tell": 6}}, "screened hybrid against HSE06": {"on_each_member's_sign": {"agree": 4, "disagree": 0}, "on_each_pair's_order": {"agree": 0, "disagree": 0, "too_close_to_tell": 6}, "mean_difference": 0.0375, "mean_absolute_difference_as_percent_of_the_mean_size": 13.9, "mean_absolute_difference_in_changes_between_members_as_percent_of_their_mean_size": null}, "r²SCAN+rVV10 against HSE06": {"on_each_member's_sign": {"agree": 3, "disagree": 0, "too_close_to_tell": 1}, "on_each_pair's_order": {"agree": 1, "disagree": 0, "too_close_to_tell": 5}, "mean_difference": 0.0625, "mean_absolute_difference_as_percent_of_the_mean_size": 23.1, "mean_absolute_difference_in_changes_between_members_as_percent_of_their_mean_size": null}, "rev-vdW-DF2 against HSE06": {"on_each_member's_sign": {"agree": 3, "disagree": 0, "too_close_to_tell": 1}, "on_each_pair's_order": {"agree": 1, "disagree": 0, "too_close_to_tell": 5}, "mean_difference": 0.0925, "mean_absolute_difference_as_percent_of_the_mean_size": 34.3, "mean_absolute_difference_in_changes_between_members_as_percent_of_their_mean_size": null}}}]}